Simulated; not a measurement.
{"formula": "Ag3CuS2", "space_group": "I4_1/amd", "property": "the gap in a hybrid that is tuned to an exact condition in this crystal", "method": {"name": "an optimally tuned hybrid, starting from the crystal as relaxed in r²SCAN", "program": "Our DFT code; Quantum ESPRESSO 7.5 and the patched development version 8.0dev_s227 for the tuning; Wannier90 4.0.3", "run_in": "an optimally tuned hybrid with spin–orbit coupling", "in_general": "It is a PBE-based variant of Wing et al.'s hybrid (arXiv:2012.03278). Exact exchange has a share 1/ε∞ at long range. At short range it is tuned until removing an electron from a valence Wannier function costs its level's depth. Elements beyond Ni bring spin–orbit coupling. On 16 simple solids' measured cells, ours missed measured gaps by 0.13 eV on average, 0.4 at worst, allowing for omitted zero-point motion. Quantum ESPRESSO gives the energies, Wannier90 the function, pydefect the images' term and our DFT code the bands. Our own scripts find the share and the function's level and spread, and take spin–orbit coupling and off-mesh edges from a simpler hybrid.", "caveats": ["With r²SCAN's permittivity in place of a hybrid's, this version's gaps lay 0.1 eV under the published method's on average in 16 solids, and 0.3 eV under at most."]}, "notes": ["The crystal as relaxed in r²SCAN was calculated, with no atom moved, in a hybrid based on PBE whose share of exact exchange changes smoothly with the distance between electrons, from one value to another, and is half-way at 1.3 Å. That distance, set by a range parameter of 0.2 per bohr, is held fixed. Quantum ESPRESSO and Wannier90 tuned the share, and our DFT code gave the bands."], "structure": {"origin_choice": 2, "cell": {"a": 8.537, "c": 12.064}, "sites": [["Ag", "8c", 0, 0, 0], ["Ag", "16g", 0.3153, 0.5653, 0.875], ["Cu", "8e", 0, 0.25, 0.2245], ["S", "16h", 0, -0.0023, 0.2131]], "relaxed_in": "r²SCAN", "starting_structure": "a measured one from the Crystallography Open Database"}, "values": {"band_gap_by_the_optimally_tuned_hybrid_in_eV": 0.95, "excess_of_the_least_direct_gap_over_the_band_gap_by_the_optimally_tuned_hybrid_in_eV": 0, "tuned_share_of_exact_exchange_at_short_range_in_%": 21.8, "spread_of_the_Wannier_function_that_it's_tuned_on_in_Å²": 2.51}, "notes_on_the_results": {"notes": ["At long range the share is 10.1%, the inverse of the electronic permittivity, which by perturbation theory in r²SCAN is 9.86, the mean of the principal values 9.83, 9.83 and 9.90.", "The share at short range was tuned on a Wannier function of the topmost isolated valence bands (26 per formula unit). Of the functions nearest to S, which make up 63% of the levels near the valence top, it had the highest mean level in a first trial. Its centre is at S, and its spread is 2.51 Å².", "In exact theory, taking an electron out of the highest filled level costs just that level's depth. A solid's bands are too spread out to show whether a hybrid obeys this, so it is asked of the function. In a cell of 96 atoms, with 0.17 eV added for the hole's periodic images, taking the electron out cost 0.03 eV more than the depth at a share of 20%, and 0.04 eV less than the depth at a share of 24%. A straight line through those gives the tuned share, 21.8%. An error of a tenth in the images' term would move that by 1.0 points.", "Band gap in the tuned hybrid, with spin–orbit coupling: 0.95 eV, direct, at Γ. Without the coupling the band gap is 0.96 eV. The change that the coupling makes was found on a coarser k-mesh."]}, "run_times": {"this_calculation": ["Our DFT code, r²SCAN DFPT permittivity and Born charges with their ground state (24 atoms, 5×5×5 k-mesh, further k-points of its own for the field's response): 1.8 min on 16 vCPUs (AMD EPYC).", "pydefect, image-charge correction: 2 s on 4 vCPUs (Intel Xeon).", "Our DFT code, PBE-based global hybrid single point, 2 runs (24 atoms): 34 s (2×2×2 k-mesh) and 4.5 min (75 k-points) on 16 vCPUs.", "Our DFT code, PBE-based global hybrid single point with band energies (24 atoms, 75 k-points, bands at 4 k-points): 2.2 min on 32 vCPUs (AMD EPYC).", "Our DFT code, PBE-based global hybrid single point with band energies (24 atoms, 2×2×2 k-mesh, bands at 1 k-point): 67 s on 16 vCPUs (Intel Xeon).", "Our DFT code, range-separated hybrid single point, 2 runs (24 atoms): 60 s (2×2×2 k-mesh) and 4.5 min (75 k-points) on 16 vCPUs (Intel Xeon).", "Our DFT code, r²SCAN+SOC single point with band energies (24 atoms, 3×3×3 k-mesh, with a search for the band edges over many further k-points): 25 s on 16 vCPUs (Intel Xeon).", "Our DFT code, PBE-based global hybrid+SOC single point (24 atoms, 2×2×2 k-mesh): 5.2 min on 32 vCPUs (AMD EPYC)."]}}